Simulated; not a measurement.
{"formula": "CsTi2Cl7", "space_group": "P2/c", "property": "orbital make-up of the electronic states", "method": {"name": "r²SCAN+U+rVV10 (U = 1.4 eV on Ti), with Löwdin's projections of the states", "program": "our DFT code", "known_error": "In our tests on eleven compounds of Cr to Ni, VASP's U, which acts on other orbitals than our DFT code's, gave the d states 1 to 9 points more of the valence edge, in one made the lowest empty state another band's, and moved the d states' centre up by up to 0.4 eV and the anion's p down by up to 0.6 in the five where those were compared, while another choice of orbitals often changes a share by 10 to 60% of itself."}, "notes": ["Our DFT code projects the states on free atoms' orbitals, made orthogonal by Löwdin's method, and our own script averages over energy, so counts and shares are approximate.", "A shell's centre is the mean energy of the middle 80% of its filled states, over all its element's atoms, and its marks are the means around their 10% and 90% points. Its count includes its share of the bonds, so a formally empty shell has one too.", "Energies are from the valence-band top, and states are counted down to −17 eV. A shell may have gaps between its marks, so its centre is a mean and needn't be a level. Weight in a distant band can pull a mark far out, and the centre too.", "The U lowers the filled states of the shell that it acts on and raises the empty ones, so these figures depend on its size.", "The shares of the highest filled and the lowest empty state are means over any states that are degenerate with them. Those within 0.3 eV can differ, since a flatter band nearby can outweigh that state.", "The rest of the states lies in shells that aren't named, such as most elements' outer s, or in no orbital, as between the atoms. Most metals' empty p shells aren't projected on, so their neighbours' counts and shares take in part of that weight.", "The empty d shell of Cs isn't projected on, so the other atoms' shares take in part of that weight.", "These states are calculated without spin–orbit coupling, which would split Cs 5p.", "The remaining notes are on the crystal's structure and ground state.", "In our tests on five chlorides and bromides, the gap in r²SCAN with a U was up to 1.5 eV too narrow.", "r²SCAN+U+rVV10 can choose the wrong magnetic order, or give one to a crystal that really has none.", "A U can give moments to a compound with one d electron that really has none, as it does the metal SrVO₃, and VO₂, whose ions really pair."], "caution": "The crystal's structure or ground state is in some doubt; see the notes after the results.", "values": {"filled_shells": {"Cs 5p": {"electrons_per_atom": 6.0, "centre_eV": -7.17, "lower_mark_eV": -7.2, "upper_mark_eV": -6.7}, "Ti 3d": {"electrons_per_atom": 2.4, "centre_eV": -2.37, "lower_mark_eV": null, "upper_mark_eV": 0.0}, "Cl 3p": {"electrons_per_atom": 5.5, "centre_eV": -3.0, "lower_mark_eV": -4.4, "upper_mark_eV": -1.8}}, "shares_within_0.3_eV_of_the_valence_band_top_percent": {"Ti 3d": 81, "Cl 3p": 18, "the rest": 2}, "shares_within_0.3_eV_of_the_conduction_band_bottom_percent": {"Ti 3d": 87, "Cl 3p": 11, "the rest": 2}, "shares_of_the_highest_filled_state_percent": {"Ti 3d": 79, "Cl 3p": 20, "the rest": 2}, "shares_of_the_lowest_empty_state_percent": {"Ti 3d": 88, "Cl 3p": 10, "the rest": 2}}, "structure": {"cell": {"a": 6.916, "b": 6.232, "c": 12.014, "beta": 92.28}, "sites": [["Cs", "2e", 0, 0.1239, 0.25], ["Ti", "4g", 0.4281, 0.2593, 0.5683], ["Cl", "2f", 0.5, 0.9217, 0.25], ["Cl", "4g", 0.1356, 0.377, 0.6237], ["Cl", "4g", 0.2746, 0.0821, 0.9972], ["Cl", "4g", 0.383, 0.4245, 0.3822]], "relaxed_in": "r²SCAN+U+rVV10 (U = 1.4 eV on Ti)", "starting_structure": "a measured one from the Crystallography Open Database"}, "ground_state": {"method": "r²SCAN+U+rVV10", "program": "our DFT code", "energy_above_hull_meV_per_atom": 0, "magnetic_order": "antiferromagnetic", "kind_of_order_is_decided_in_this_method": false}, "notes_on_the_results": {"notes": ["Part of Ti 3d lies far down, among the s bands, which pull its lower mark down to −7.3 eV, so that isn't given as a value.", "The highest energy at which Cs 5p holds most of the states is −7.11 eV, and the next band begins 2.10 eV above that.", "The remaining notes are on the crystal's structure and ground state.", "The electrons with a U may settle in several states, and this is the lowest that a search found in this cell."]}, "run_times": {"this_property": ["Our DFT code, r²SCAN+U+rVV10 single point with density of states (40 atoms, 3×3×3 k-mesh, 180-point k-mesh for the density of states, spin-polarised): 3.7 min on 16 vCPUs (AMD EPYC)."]}}